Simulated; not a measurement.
{"film": "amorphous In–Ga–Zn oxide (In:Ga:Zn = 1:3:6)", "defect": "one added F", "series": "Added F atoms in amorphous In–Ga–Zn oxide (In:Ga:Zn = 1:3:6), from site to site", "method": "Plane-wave PAW DFT in our DFT code, at the one k-point (¼, ¼, ¼) and at the film's own fixed lattice. r²SCAN found the structures, with the middle of a smooth cutoff at 330 eV in the searches and then at 540 eV. HSE06, DD-PBE0 and HISS are single points at those structures, at 510 eV. DD-PBE0 has 1/ε∞ = 0.288 of exact exchange, by the film's calculated ε∞, and HISS is a double range-separated hybrid. An even number of electrons was relaxed without spin, and then tested for a lower magnetic state in r²SCAN, but not in the hybrids. \"HSE06, relaxed\" is no single point, but has each structure converged again in HSE06. At each charge DFT relaxed starting structures about the site. Where a first round of those gave a form of the wanted sort, with an even number of electrons, a learned potential proposed more. The lowest form of that sort was taken, which needn't be the lowest in the cell. Where hops were searched, it then settled, step by step, into any lower minimum that it reaches with its charge kept, either over less than 0.2 eV or, if that minimum is no hop away, by a way no higher than its lowest hop. The film wasn't annealed about it. Only the ion F⁻ was searched, between the film's atoms or in the place of an O that it pushes out. The first starts lay within about 3.5 Å of the chosen O, and were followed wherever they relaxed to. A formation energy has the Fermi level at the same method's conduction edge, counts F from ½F₂ at rest, and has Kumagai and Oba's correction for a charge's images. The edges are from a 2×2×2 mesh through Γ. Electrons that spread over more than a quarter of the atoms are the band's, and give no value. Atoms' charges and spins, lengths and harmonic wavenumbers are r²SCAN's, the last with all but the defect's own atoms held. A free energy adds the ideal gases, those atoms' modes and an O₂'s spin states, less the chosen O's three modes for each O of the film that those atoms include or replace, and no other change in the film's vibrations or edges. To see whether the glass itself had relaxed, each of r²SCAN's forms was undone and relaxed, which can miss a gain. A form one hop away wasn't, and may include one. It's the end of a hop that was recorded, and others may end lower. In, Ga and Zn count as bonded to O, F or N within 2.65, 2.35 and 2.5 Å, and to Cl within 0.35 more. Two anions are bonded within 2.1 Å, or 2.3 with Cl. A metal's count of O leaves out an added O₂. Its bond to O is broken or made if it passes that length by 0.15 Å on both sides. Coordinates are in Å from the middle of the defect's anions, or from the O that has most of a lone hole, as are a form's distances to the chosen site and to other forms. The film's change leaves out any atom that is added or taken out, with its bonds.", "film's_making": "The film is modelled by 8 cubic, periodic and stoichiometric cells of 154 atoms, with no surface and no hydrogen of their own. A learned potential cooled each from a melt, at 10 K/ps from 1,900 to 700 K, at no pressure. r²SCAN relaxed the cells to zero pressure, though a cube keeps a shear stress of about 1 GPa, and aged them: it put a vacancy (neutral, and +2) or a proton at each O, or a hydride beside each metal atom, relaxed, undid that and relaxed again, and kept any form that was over 0.04 eV lower with no O–O or metal–metal bond. A wider search can still find lower ones. A sputtered or ALD film isn't made so, and its structure may differ.", "known_errors": "At 30 sites of ten such defects in three compositions, r²SCAN's search was repeated with up to twice the starts and other random shakes. Of their 55 forms, 51 kept their energy within 0.05 eV. The other four differed by 0.3 to 0.5 eV (20 to 35% of r²SCAN's mean gap), two each way, so a search can miss a lower form. In cells four times as large, relaxed again in r²SCAN at the lower cutoff and with no new search, 55 formation energies moved by 0.13 eV, and 39 levels by 0.12 (root mean squares; both about 9% of that gap). Those of charged added O, of two holes and of two trapped electrons moved by up to 0.5. At the same structures, 16 r²SCAN levels differed in VASP by 0.04 eV, and 47 formation energies by 0.08 (root mean squares; 3 and 6% of that gap).", "lab_check": "No energy or level of this defect in an amorphous film was compared with a measurement, so those and their trends with composition are unchecked. In crystals, the enthalpies of making ZnF₂ and GaF₃ from their metals' oxides and F₂, with O₂ given off, were compared with measured ones, at 298 K and with r²SCAN's harmonic modes. HSE06's were 2.5% off (0.05 eV for each F; a root mean square), within our bar of 0.2 eV, r²SCAN's and DD-PBE0's 3%, and HISS's 6%. HSE06's gap of amorphous InGaZnO₄ is 21% under measured ones, and DD-PBE0's and HISS's are 8 to 9% over.", "cell": {"atoms": "In7 Ga21 Zn42 O84", "side_Å": 12.43, "film's_density_g/cm³": 5.44}, "site": "cell 6, site 96, an O that was chosen at random, apart from its cell's others", "cell's_gap_eV": {"r²SCAN": 1.45, "HSE06": 2.62, "DD-PBE0": 3.69, "HISS": 3.51, "HSE06, relaxed": 2.67}, "calculated_static_permittivity_in_the_correction": 11.7, "charges": [{"charge": "−1", "starting_structures": "45", "it_is": "a fluoride ion", "its_anions": [{"atom": "F", "its_metals_(and_how_many_O_each_has)": "Ga at 1.95 Å (4 O), Zn at 2.21 Å (4 O), Zn at 2.33 Å (4 O)", "Bader_charge_e": -0.8}], "from_the_chosen_site_Å": 4.78, "film's_change": {"furthest_move": "Zn by 0.68 Å", "move_over_0.5_Å": "1 Zn", "bonds_broken": "1 Zn–O", "bonds_made": "1 Zn–O"}, "atoms_within_3.5_Å_xyz": "F 0.00 0.00 0.00; Ga 0.08 1.78 0.79; Zn -1.51 -1.57 0.36; Zn -0.23 -1.32 -1.91; O -2.14 -0.63 -1.33; O -0.56 2.41 -0.92; O -0.46 1.01 2.46; O 1.56 -2.00 -1.12; O -0.17 -2.17 1.74; O 1.90 1.88 0.88; Zn -1.98 1.24 -1.86; Zn 0.36 -0.75 2.94; Zn 1.72 -2.44 1.05; O -0.88 -3.03 -0.91; Zn 3.09 0.39 1.16; O 2.24 -0.92 2.32", "its_own_atoms'_wavenumbers_cm⁻¹": [378, 238, 207], "formation_energy_eV": {"r²SCAN": -3.47, "HSE06": -3.47, "DD-PBE0": -3.99, "HISS": -4.14, "HSE06, relaxed": -3.49}, "of_which_the_images'_correction_in_r²SCAN_eV": 0.11, "to_add_for_a_free_energy_eV": {"against": "1 bar of F₂", "100 °C": 0.32, "250 °C": 0.44}}], "note_on_the_runs": "A run of rough relaxations has up to four, with the time of all and the steps of the longest.", "run_times": ["rough r²SCAN relaxations of a search, in our DFT code, 13 runs (154 to 155 atoms): 59 to 972 s each on 4 vCPUs (AMD EPYC, Intel Xeon).", "relaxations with a learned potential, and not DFT (155 atoms): 7 s on one shared H100.", "r²SCAN relaxation and single point, in our DFT code, 2 runs (154 to 155 atoms): 198 to 262 s each on 8 vCPUs (AMD EPYC, AMD EPYC 9755).", "single points in HSE06, DD-PBE0, HISS, with the search for lower states, in our DFT code (155 atoms): 38 s on one H100.", "HSE06 relaxation and single point, in our DFT code (155 atoms): 21 s on one H100.", "r²SCAN force constants by finite differences, in our DFT code, 2 runs (154 to 155 atoms): 198 to 243 s each on 8 vCPUs (AMD EPYC, AMD EPYC 9755).", "the molecule F₂ in each method, with its modes, in our DFT code (2 atoms): 238 s on 8 vCPUs (AMD EPYC 9755).", "rough r²SCAN relaxations of a search, in our DFT code (154 atoms): 48 s on 8 vCPUs (AMD EPYC).", "single points in HSE06, DD-PBE0, HISS, with the search for lower states, in our DFT code (154 atoms): 46 s on one H200.", "HSE06 relaxation and single point, in our DFT code (154 atoms): 23 s on one H200.", "single points in r²SCAN, HSE06, DD-PBE0, HISS, with the search for lower states, in our DFT code (154 atoms): 112 s on one H200.", "single points in HSE06, with the search for lower states, in our DFT code (154 atoms): 38 s on one H200."]}